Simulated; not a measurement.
{"formula": "Pd14AgSe", "space_group": "Amm2", "property": "orbital make-up of the electronic states", "method": {"name": "r²SCAN, with Löwdin's projections of the states", "program": "our DFT code", "known_error": "In our tests on 61 crystals, our DFT code and VASP agreed within 0.05 eV on a centre and 1 point on a share nine times in ten, but another choice of orbitals often changes a share by 10 to 60% of itself, and typically moves a centre by 0.1 eV, or by 0.3 for an early metal's d and 0.7 for a metal's p."}, "notes": ["Our DFT code projects the states on free atoms' orbitals, made orthogonal by Löwdin's method, and our own script averages over energy, so counts and shares are approximate.", "A shell's centre is the mean energy of the middle 80% of its filled states, over all its element's atoms, and its marks are the means around their 10% and 90% points. Its count includes its share of the bonds, so a formally empty shell has one too.", "Energies are from the Fermi level, and states are counted down to −12 eV, or −17 for Se 4p. A shell may have gaps between its marks, so its centre is a mean and needn't be a level. Weight in a distant band can pull a mark far out, and the centre too.", "Densities of states are of both spins, and are converged to about 5%, except beside narrow peaks and in dips. Those at the Fermi level are averaged over about 0.1 eV, so beside a steep edge they take in its tail.", "The rest of the states lies in shells that aren't named, such as most elements' outer s, or in no orbital, as between the atoms. Most metals' empty p shells aren't projected on, so their neighbours' counts and shares take in part of that weight.", "These states are calculated without spin–orbit coupling, which would split Se 4p."], "caution": "The crystal's structure or ground state is in some doubt; see the notes after the results.", "structure": {"cell": {"a": 9.116, "b": 5.633, "c": 9.555}, "sites": [["Pd", "2a", 0, 0, 0], ["Pd", "2a", 0, 0, 0.4961], ["Pd", "4c", 0.2441, 0, 0.6694], ["Pd", "4c", 0.2471, 0, 0.1748], ["Pd", "4d", 0, 0.2489, 0.749], ["Pd", "4e", 0.5, 0.2431, 0.61], ["Pd", "8f", 0.2516, 0.2457, 0.9225], ["Ag", "2b", 0.5, 0, 0.3522], ["Se", "2b", 0.5, 0, 0.899]], "relaxed_in": "r²SCAN", "starting_structure": "a calculated one from the Alexandria database"}, "values": {"filled_shells": {"Pd 4d": {"electrons_per_atom": 9.3, "centre_eV": -2.44, "lower_mark_eV": -4.5, "upper_mark_eV": -0.5}, "Ag 4d": {"electrons_per_atom": 9.8, "centre_eV": -4.35, "lower_mark_eV": -5.5, "upper_mark_eV": -2.0}, "Se 4p": {"electrons_per_atom": 4.1, "centre_eV": -5.46, "lower_mark_eV": -6.8, "upper_mark_eV": -1.4}}, "states_at_the_fermi_level_per_eV_per_atom": 1.17, "mean_states_per_eV_per_atom_in_ranges_from_the_fermi_level": {"−1.5 to 0 eV": 1.72, "−0.3 to 0 eV": 1.6, "0 to 0.3 eV": 0.94, "0 to 1.5 eV": 0.42}, "shares_at_the_fermi_level_percent": {"Pd 4d": 90, "Se 4p": 3, "Ag 4d": 1, "the rest": 6}, "states_at_the_fermi_level_per_eV_per_atom_of_its_element": {"Pd 4d": 1.2, "Ag 4d": 0.094, "Se 4p": 0.6}}, "ground_state": {"method": "r²SCAN", "program": "our DFT code", "energy_above_hull_meV_per_atom": 64, "magnetic_order": "ferromagnetic", "kind_of_order_is_decided_in_this_method": false}, "notes_on_the_results": {"notes": ["Within 1.5 eV of the Fermi level the density of states, per eV and atom and averaged over about 0.1 eV, is highest (2.02) at −0.40 eV. Within 1.5 eV of the Fermi level it is lowest (0.23) at the upper end of that range.", "The remaining notes are on the crystal's structure and ground state.", "The magnetic order is undecided, since the lowest states are too close to rank with confidence. DFT often gives a metal weak moments that the real one lacks, so this one's may not be real."]}, "run_times": {"this_property": ["Our DFT code, r²SCAN single point with density of states (16 atoms, 256 k-points, 1,568-point k-mesh for the density of states, spin-polarised): 6.2 min on 16 vCPUs (Intel Xeon)."]}}